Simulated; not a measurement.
{"formula": "RbAgCu2I4", "space_group": "I222", "property": "effective masses", "method": {"name": "r²SCAN+rVV10 without spin–orbit coupling or phonons, as the bare bands' conductivity masses, averaged over each edge's carriers at 300 K", "program": "The DFT code and BoltzTraP2 26.3.1", "known_error": "In our tests against HSE06 with spin–orbit coupling, r²SCAN's mean masses were 8% off for the electrons of 12 semiconductors and 13% off for the holes of nine, which were mostly too light."}, "notes": ["A carrier's mass is the harmonic mean over directions.", "The distance to the next band is the least at one k-point, among the states within 0.1 eV of the edge.", "Spin–orbit coupling on its heavy atoms can change the masses markedly.", "Coordinates of k are in the reciprocal axes of the conventional cell.", "The remaining notes are on the crystal's structure and ground state.", "r²SCAN binds monovalent Cu in halides too weakly against divalent Cu and the metal, by 0.3 to 0.5 eV for each Cu atom in our tests against measurement. So it makes the real CuCl, CuBr and CuI unstable, and halides with less Cu too stable.", "r²SCAN+rVV10 puts Cu's and Ag's filled d levels too high, so such a compound's gap is typically 1 to 2 eV too narrow, and can close."], "structure": {"cell": {"a": 7.391, "b": 8.627, "c": 8.745}, "sites": [["Rb", "2a", 0, 0, 0], ["Ag", "2c", 0, 0, 0.5], ["Cu", "4j", 0, 0.5, 0.1435], ["I", "8k", 0.247, 0.1793, 0.3226]], "relaxed_in": "r²SCAN+rVV10", "starting_structure": "a calculated one from the Alexandria database"}, "values": {"electron_mass_mₑ": 0.42, "electron_masses_by_direction_mₑ": {"along a": 0.29, "along b": 0.53, "along c": 0.57}, "electron_density_of_states_mass_mₑ": 0.43, "effective_density_of_conduction_states_at_300_K_per_cm3": 7e+18, "conduction_bottom_at": "Γ", "distance_to_the_next_conduction_band_eV": 0.73, "hole_mass_mₑ": 1.5, "hole_masses_by_direction_mₑ": {"along b": 0.95, "along c": 1.7, "along a": 2.5}, "hole_density_of_states_mass_mₑ": 1.5, "effective_density_of_valence_states_at_300_K_per_cm3": 4.7e+19, "valence_top_at": "zone-boundary point k = (0, 0, 1)", "distance_to_the_next_valence_band_eV": 0.54}, "ground_state": {"method": "r²SCAN+rVV10", "program": "dft", "energy_above_hull_meV_per_atom": 71, "magnetic_order": "none"}, "run_times": {"this_property": ["r²SCAN+rVV10 single point with band energies, 2 runs (8 atoms, 32 k-points): 39 s (bands at 38 k-points) and 39 s (bands at 44 k-points) on 4 vCPUs (Intel Xeon).", "r²SCAN+rVV10 single point with band energies, 4 runs (8 atoms, 32 k-points): from 27 s (bands at 210 k-points) to 59 s (bands at 255 k-points) on 16 vCPUs (Intel Xeon), summing to 2.5 min.", "BoltzTraP2, band interpolation and Boltzmann transport (8 atoms, 2 bands, 507 irreducible k-points): 15 s on 4 vCPUs (AMD EPYC).", "Together these used 45 vCPU-minutes."]}}